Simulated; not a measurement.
{"formula": "Zn", "space_group": "P6_3/mmc", "property": "sound speeds, the Debye temperature, and rough estimates of the thermal conductivity", "method": {"name": "Christoffel's equation for sound, starting from the crystal as relaxed in revTPSS", "program": "VASP 6.6.1", "run_in": "revTPSS", "by_quantity": ["Debye temperature, longitudinal speed of sound, transverse speed of sound: revTPSS, from the elastic constants"], "in_general": "The elastic constants, from strained cells in the ground state's own method, give the speeds and the Debye temperature. Cahill's model gives the conductivity of a glass, and Slack's formula a rough one for the crystal, with no scattering calculated and the anharmonicity guessed from Poisson's ratio. In our test on 51 measured crystals, with r²SCAN's elastic constants, Slack's was typically off by a factor of 2.6, either way. The ground state's own program gives the stresses. Our own scripts fit the elastic constants to them, and apply the published formulas."}, "values": {"longitudinal_sound_speed_of_a_polycrystal_in_km/s": 4.37, "shear_sound_speed_of_a_polycrystal_in_km/s": 2.3, "Debye_mean_of_the_sound_speeds_in_km/s": 2.54, "highest_sound_speed_in_any_direction_in_km/s": 4.85, "lowest_sound_speed_in_any_direction_in_km/s": 1.75, "acoustic_impedance_of_a_polycrystal_in_MRayl": 34.3, "Debye_temperature_from_the_elastic_constants_in_K": 316, "least_lattice_thermal_conductivity_at_300_K_by_Cahill's_model_in_W/(m_K)": 0.8, "lattice_thermal_conductivity_at_300_K_by_Slack's_formula_in_W/(m_K)": null}, "structure": {"cell": {"a": 2.638, "c": 4.584}, "sites": [["Zn", "2c", "1/3", "2/3", 0.25]], "relaxed_in": "revTPSS", "starting_structure": "a measured one from the Crystallography Open Database"}, "notes_on_the_results": {"notes": ["Sound, from the elastic constants by VASP's revTPSS: in a polycrystal 4.37 km/s lengthwise and 2.30 in shear, from a bulk modulus of 94.3 GPa, a shear modulus of 41.7 GPa and a density of 7.86 g/cm³. Its acoustic impedance is 34.3 MRayl.", "The three waves' speeds in km/s are 4.85, 2.79 and 2.44 along a; 3.39, 2.44 and 2.44 along c. Over all directions they range from 1.75 to 4.85.", "Debye temperature: 316 K, from a mean speed of 2.54 km/s, which is over the single crystal's directions and weights the slowest waves most.", "Cahill's model gives 0.80 W/(m K) at 300 K for the conductivity that its lattice would have as a glass, which is roughly the least that it could have.", "In revTPSS it is a metal, whose electrons carry and scatter heat, so Slack's estimate is left out."]}, "run_times": {"this_calculation": ["The learned potential PET-OMat, finite-difference Hessian to precondition DFT's relaxation, 4 runs (2 atoms): 1 to 8 s each on 4 vCPUs (Intel Xeon), summing to 18 s.", "VASP, revTPSS relaxation in a fixed cell for the elastic constants, 2 runs (2 atoms, 17,298 k-points, 1 step): 59 to 60 s each on 16 vCPUs (AMD EPYC).", "VASP, revTPSS relaxation in a fixed cell for the elastic constants, 2 runs (2 atoms, 17,298 k-points, 2 steps): 5.6 to 5.7 min each on 32 vCPUs (Intel Xeon).", "Together these used 6.6 vCPU-hours."]}}